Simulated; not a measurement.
{"subject": "A step of wet etching: the Si–Si bond of SiH₂–SiH₂ in the ring SiH₂(SiH₂)₃, attacked in water by HF, with 3 further water molecules", "context": "The cluster is a free molecule that stands for one site of amorphous silicon, with no lattice to hold it. The etchant is met in dilute HF. Clusters and etchants are crossed systematically, so this needn't be a workable etch, and one step's rate isn't a film's etch rate.", "cluster_smiles": "[SiH2]1[SiH2][SiH2:2][SiH2:1]1", "etchant_smiles": "[FH:3]", "numbered_atoms": "1 is the centre, 2 leaves it, and 3 or an atom like it attacks. Protons on N, O, S and halogens are free to move, so the names are of the starting forms.", "total_charge": 0, "method": {"search": "A learned potential (OrbMol-v2), with a correction for the solvent that we fitted to DFT, searched at random for the complexes, intermediates and saddles, with protons passing directly or by way of the other molecules. It kept only paths on which the named etchant breaks the named bond, though a water may bind the centre too, and which leave the cluster's other bonds whole. So an attack by another of the molecules, on another bond or on a capping group may be faster. Most of that search ran on a quicker network that we taught to copy the potential, which then refined the lowest. All structures are closed shells, so no path by way of radicals, or of the solid's own electrons and holes, was searched.", "structures_and_vibrations": "B3LYP-D4 in PySCF, in a C-PCM continuum of water with SMD's radii (but at least 2 Å for metals), then converged the lowest candidates, followed each saddle downhill to both its ends by relaxations in short steps, and gave the vibrations, by differences of its forces. Its basis is def2-SVP on H to F, and def2-TZVP on heavier atoms without the main groups' f functions, with diffuse functions on N, chalcogens and halogens. Every structure, vibration and energy here is from DFT or beyond. ", "energies": "Final energies are single points by PySCF, in the def2-TZVPD basis with density fitting, in SMD's continuum of water at 25 °C, with SMD18's radii for Br and I and at least 2 Å for each metal. Elements past Kr have def2's scalar-relativistic core potentials, and there is no other relativity, no spin–orbit coupling and no counterpoise correction. The second continuum is C-PCM, with 1.2 times the van der Waals radii (1.32 Å for H, and at least 2.4 Å for metals) and no surface tensions. The values in a vacuum are on the same structures. There most ions with two or more negative charges don't bind their last electrons, which only the basis holds in. CCSD(T) is a composite estimate of its basis limit in a vacuum, with ωB97M-V's solvation energy added: Hartree–Fock in quadruple zeta, MP2's correlation extrapolated from triple and quadruple zeta (both by PySCF), and Psi4's DLPNO-CCSD(T) less its local MP2 in triple zeta, with its normal cut-offs, but for a tight one on pairs and looser ones on triples. The bases are jun-cc-pV(n+d)Z for H, B to F and Al to Cl, cc-pwCVnZ for the d block, and aug-cc-pwCVnZ less its highest diffuse shell for the heavier p block, with core potentials from Cu on. The d block's outer cores and the heavier p block's d shells are correlated, and other cores are frozen. On 14 small reactions of ours, the local approximation was 0.014 eV (0.6% of their mean size) from canonical CCSD(T) on average, and at most 0.04 eV (3%), and bound every complex a little too weakly.", "charges_and_bond_orders": "Charges, Wiberg's bond orders (both in intrinsic atomic orbitals) and frontier levels are ωB97M-V's in SMD. Atoms are numbered by their lines in that point's own structure, and angles are in degrees.", "free_energies": "A free energy adds to each method's energy the zero-point and thermal terms of a rigid rotor and harmonic oscillator, with Grimme's free-rotor entropy for soft modes, at 1 mol/L. Each state is the lowest arrangement that was found for it, with no symmetry number or entropy of conformers, so values are for one bond. Changes of conformer and of hydrogen bonds, the moves of protons away from an intermediate's centre or within the reactants' and products' complexes, and a metal's uptake of water are all taken to be fast.", "barriers_and_rates": "The barrier is the largest rise in free energy along the path, from the separate reactants, their complex, or any intermediate that is reached before that rise's top. B3LYP-D4, with estimated thermal terms, judges which minima off the path are so reached. But where such a minimum seemed deep enough to raise the barrier, and its way in lay within about 30 kJ/mol of that top, ωB97M-V at 25 °C settles it for all methods. Every method's barrier is along the path that is lowest by ωB97M-V, which needn't be its own lowest. Rates are Eyring's, with no tunnelling or recrossing. The continuum is that of pure water at 25 °C at every temperature, which is a rough stand-in for a hot or concentrated bath, and its own entropy is counted in the energy. Bringing molecules together costs a gas's entropy here, so a barrier from the separate reactants probably grows too fast with temperature, by roughly 15 kJ/mol in 100 K, and these rates give no reliable activation energy."}, "known_errors": "These calculations missed their check against measurements, in every method. On 31 measured rates of molecules in water, ωB97M-V's barriers are 13 kJ/mol (17%) off on average, which is over a hundredfold in rate. It orders 49 of 53 clearly different pairs of molecules' rates rightly, but its differences are about as far off as the measured ones are large. Against 19 etch rates of Si, Ge and their compounds, each taken as one site's barrier, it's 27 kJ/mol (30%) off, and orders only 16 of 21 clear pairs rightly, so it doesn't predict selectivities. Its 22 activation energies are 30 kJ/mol (51%) too low on average. No molecule tested an oxidation, fluoride's attack on Si, or any bond of Si or Ge but Si–O, and nothing tested HfO₂, ZrO₂, a low-k film or any III–V compound but AlN. For Si–Si and Si–H bonds, ωB97M-V's barriers are 4 kJ/mol (5%) off on average against five etch rates of silicon, in baths with no oxidant. In our own tests, three new searches in place of the one, with an earlier and less thorough way of following them up, moved 102 barriers by 4 kJ/mol (6%) on average, 13 of them by over 10, and by at most 26. Converging and vibrating the structures again in a triple-zeta basis on every atom moved 21 smaller cases' barriers by 1.2 kJ/mol (1.4%) on average, and by at most 4. The forces leave out the grid's response. Adding it, on a finer grid, moved 34 structures' free energies by 0.3 kJ/mol on average (0.4% of a typical barrier), and by at most 3.", "separate_reactants": {"about": "The zero of every level is the cluster alone at 1 mol/L, and the etchant together with its waters at 1 mol/L, each in the continuum.", "cluster": {"centre": "Si4", "centre's_charge": 0.22, "centre's_neighbours": [{"atoms": "Si4–Si3", "group": "SiH₂(Si), which leaves", "length_ang": 2.366, "bond_order": 1.0, "charge": 0.22}, {"atoms": "Si4–Si1", "group": "SiH₂(Si)", "length_ang": 2.366, "bond_order": 1.0, "charge": 0.22, "angle_from_the_leaving_atom": 88}, {"atoms": "Si4–H11", "group": "H", "length_ang": 1.489, "bond_order": 0.96, "charge": -0.11, "angle_from_the_leaving_atom": 110}, {"atoms": "Si4–H12", "group": "H", "length_ang": 1.487, "bond_order": 0.96, "charge": -0.1, "angle_from_the_leaving_atom": 119}], "highest_filled_eV": -9.151, "lowest_empty_eV": 0.766}, "etchant_with_its_waters": {"molecules": "HF + 3 H₂O", "highest_filled_eV": -11.694}}, "mechanism": "associative: the centre takes a new group, and the bond breaks afterwards", "lowest_path_found": [{"point": "the reactants' complex", "molecules": "Si₄H₈ + HF + 3 H₂O", "free_energy_at_25_C_kJ_per_mol": {"ωB97M-V": 29.3, "PBE0-D3(BJ)": 32.6, "r²SCAN-D4": 31.5, "LC-ωPBE-D3(BJ)": 29.4, "CCSD(T)": 33.9, "ωB97M-V in C-PCM": 31.5}, "energy_without_thermal_terms_by_ωB97M-V_kJ_per_mol": -21.8, "centre": "Si4", "centre's_charge": 0.22, "centre's_neighbours": [{"atoms": "Si4–Si3", "group": "SiH₂(Si), which leaves", "length_ang": 2.371, "bond_order": 0.99, "charge": 0.22}, {"atoms": "Si4–Si1", "group": "SiH₂(Si)", "length_ang": 2.371, "bond_order": 0.99, "charge": 0.22, "angle_from_the_leaving_atom": 90}, {"atoms": "Si4–H15", "group": "H", "length_ang": 1.486, "bond_order": 0.96, "charge": -0.11, "angle_from_the_leaving_atom": 117}, {"atoms": "Si4–H16", "group": "H", "length_ang": 1.492, "bond_order": 0.96, "charge": -0.12, "angle_from_the_leaving_atom": 113}]}, {"point": "saddle 1", "what": "Between the two ends of its descents, Si4–F5 forms, H17 moves from F5 to O6 and H19 moves from O6 to O8.", "unstable_mode_per_cm": "84i", "that_mode_mostly_changes": ["F5–H17"], "free_energy_at_25_C_kJ_per_mol": {"ωB97M-V": 72.0, "PBE0-D3(BJ)": 71.6, "r²SCAN-D4": 66.6, "LC-ωPBE-D3(BJ)": 77.6, "CCSD(T)": 86.0, "ωB97M-V in C-PCM": 86.5}, "energy_without_thermal_terms_by_ωB97M-V_kJ_per_mol": 20.2, "centre": "Si4", "centre's_charge": 0.52, "centre's_neighbours": [{"atoms": "Si4–Si3", "group": "SiH₂(Si), which leaves", "length_ang": 2.516, "bond_order": 0.78, "charge": 0.03}, {"atoms": "Si4–Si1", "group": "SiH₂(Si)", "length_ang": 2.37, "bond_order": 0.95, "charge": 0.15, "angle_from_the_leaving_atom": 80}, {"atoms": "Si4–F5", "group": "F", "length_ang": 1.878, "bond_order": 0.29, "charge": -0.66, "hydrogen_bonds_accepted": 1, "angle_from_the_leaving_atom": 173}, {"atoms": "Si4–H15", "group": "H", "length_ang": 1.489, "bond_order": 0.91, "charge": -0.16, "angle_from_the_leaving_atom": 99}, {"atoms": "Si4–H16", "group": "H", "length_ang": 1.496, "bond_order": 0.9, "charge": -0.18, "angle_from_the_leaving_atom": 90}], "other_changing_bonds": [{"atoms": "F5–H17", "length_ang": 2.431, "bond_order": 0}, {"atoms": "O6–H19", "length_ang": 1.522, "bond_order": 0.19}, {"atoms": "O8–H19", "length_ang": 1.033, "bond_order": 0.64}]}, {"point": "intermediate 1", "what": "an adduct", "molecules": "Si₄H₈F⁻ + H₃O⁺ + 2 H₂O", "free_energy_at_25_C_kJ_per_mol": {"ωB97M-V": 68.3, "PBE0-D3(BJ)": 65.7, "r²SCAN-D4": 63.3, "LC-ωPBE-D3(BJ)": 73.7, "CCSD(T)": 81.6, "ωB97M-V in C-PCM": 84.3}, "energy_without_thermal_terms_by_ωB97M-V_kJ_per_mol": 19.2, "centre": "Si4", "centre's_charge": 0.55, "centre's_neighbours": [{"atoms": "Si4–Si3", "group": "SiH₂(Si), which leaves", "length_ang": 2.526, "bond_order": 0.77, "charge": 0.03}, {"atoms": "Si4–Si1", "group": "SiH₂(Si)", "length_ang": 2.373, "bond_order": 0.95, "charge": 0.15, "angle_from_the_leaving_atom": 80}, {"atoms": "Si4–F5", "group": "F", "length_ang": 1.858, "bond_order": 0.3, "charge": -0.66, "hydrogen_bonds_accepted": 1, "angle_from_the_leaving_atom": 174}, {"atoms": "Si4–H15", "group": "H", "length_ang": 1.49, "bond_order": 0.91, "charge": -0.16, "angle_from_the_leaving_atom": 97}, {"atoms": "Si4–H16", "group": "H", "length_ang": 1.498, "bond_order": 0.88, "charge": -0.19, "angle_from_the_leaving_atom": 91}]}, {"point": "saddle 2", "what": "Between the two ends of its descents, Si4–Si3 breaks.", "unstable_mode_per_cm": "48i", "that_mode_mostly_changes": ["Si3–Si4"], "free_energy_at_25_C_kJ_per_mol": {"ωB97M-V": 73.5, "PBE0-D3(BJ)": 73.3, "r²SCAN-D4": 68.1, "LC-ωPBE-D3(BJ)": 81.6, "CCSD(T)": 86.9, "ωB97M-V in C-PCM": 86.5}, "energy_without_thermal_terms_by_ωB97M-V_kJ_per_mol": 22.5, "centre": "Si4", "centre's_charge": 0.57, "centre's_neighbours": [{"atoms": "Si4–Si3", "group": "SiH₂(Si), which leaves", "length_ang": 2.659, "bond_order": 0.66, "charge": -0.08}, {"atoms": "Si4–Si1", "group": "SiH₂(Si)", "length_ang": 2.362, "bond_order": 0.95, "charge": 0.18, "angle_from_the_leaving_atom": 79}, {"atoms": "Si4–F5", "group": "F", "length_ang": 1.809, "bond_order": 0.35, "charge": -0.65, "hydrogen_bonds_accepted": 1, "angle_from_the_leaving_atom": 175}, {"atoms": "Si4–H15", "group": "H", "length_ang": 1.488, "bond_order": 0.91, "charge": -0.17, "angle_from_the_leaving_atom": 88}, {"atoms": "Si4–H16", "group": "H", "length_ang": 1.487, "bond_order": 0.91, "charge": -0.17, "angle_from_the_leaving_atom": 94}]}, {"point": "intermediate 2", "what": "an intermediate with the bond broken and a new group on the centre", "molecules": "Si₄H₈F⁻ + H₃O⁺ + 2 H₂O", "free_energy_at_25_C_kJ_per_mol": {"ωB97M-V": 57.3, "PBE0-D3(BJ)": 60.7, "r²SCAN-D4": 53.7, "LC-ωPBE-D3(BJ)": 71.9, "CCSD(T)": 70.2, "ωB97M-V in C-PCM": 68.7}, "energy_without_thermal_terms_by_ωB97M-V_kJ_per_mol": 13.5, "centre": "Si4", "centre's_charge": 0.89, "centre's_neighbours": [{"atoms": "Si4–Si3", "group": "SiH₂(Si), which leaves", "length_ang": 4.265, "bond_order": 0, "charge": -0.31}, {"atoms": "Si4–Si1", "group": "SiH₂(Si)", "length_ang": 2.347, "bond_order": 0.98, "charge": 0.16, "angle_from_the_leaving_atom": 64}, {"atoms": "Si4–F5", "group": "F", "length_ang": 1.654, "bond_order": 0.58, "charge": -0.59, "hydrogen_bonds_accepted": 1, "angle_from_the_leaving_atom": 76}, {"atoms": "Si4–H15", "group": "H", "length_ang": 1.482, "bond_order": 0.92, "charge": -0.16, "angle_from_the_leaving_atom": 72}, {"atoms": "Si4–H16", "group": "H", "length_ang": 1.485, "bond_order": 0.93, "charge": -0.15, "angle_from_the_leaving_atom": 179}], "imaginary_modes_counted_as_real_per_cm": ["86i"]}, {"point": "saddle 3", "what": "Between the two ends of its descents, H18 moves from O8 to O6 and H19 moves from O6 to Si3.", "unstable_mode_per_cm": "559i", "that_mode_mostly_changes": ["O6–H18", "O8–H18"], "free_energy_at_25_C_kJ_per_mol": {"ωB97M-V": 59.6, "PBE0-D3(BJ)": 60.8, "r²SCAN-D4": 55.0, "LC-ωPBE-D3(BJ)": 72.8, "CCSD(T)": 73.5, "ωB97M-V in C-PCM": 73.1}, "energy_without_thermal_terms_by_ωB97M-V_kJ_per_mol": 13.1, "centre": "Si4", "centre's_charge": 0.9, "centre's_neighbours": [{"atoms": "Si4–Si3", "group": "SiH₂(Si), which leaves", "length_ang": 4.609, "bond_order": 0, "charge": -0.29}, {"atoms": "Si4–Si1", "group": "SiH₂(Si)", "length_ang": 2.355, "bond_order": 0.98, "charge": 0.16, "angle_from_the_leaving_atom": 56}, {"atoms": "Si4–F5", "group": "F", "length_ang": 1.658, "bond_order": 0.58, "charge": -0.58, "hydrogen_bonds_accepted": 1, "angle_from_the_leaving_atom": 101}, {"atoms": "Si4–H15", "group": "H", "length_ang": 1.483, "bond_order": 0.92, "charge": -0.16, "angle_from_the_leaving_atom": 63}, {"atoms": "Si4–H16", "group": "H", "length_ang": 1.484, "bond_order": 0.93, "charge": -0.15, "angle_from_the_leaving_atom": 154}], "other_changing_bonds": [{"atoms": "Si3–H19", "length_ang": 2.182, "bond_order": 0.23}, {"atoms": "O6–H18", "length_ang": 1.226, "bond_order": 0.41}, {"atoms": "O6–H19", "length_ang": 1.041, "bond_order": 0.64}, {"atoms": "O8–H18", "length_ang": 1.196, "bond_order": 0.43}]}, {"point": "the products' complex", "molecules": "Si₄H₉F + 3 H₂O", "free_energy_at_25_C_kJ_per_mol": {"ωB97M-V": -100.2, "PBE0-D3(BJ)": -73.1, "r²SCAN-D4": -84.0, "LC-ωPBE-D3(BJ)": -91.3, "CCSD(T)": -91.4, "ωB97M-V in C-PCM": -97.0}, "energy_without_thermal_terms_by_ωB97M-V_kJ_per_mol": -145.0, "centre": "Si4", "centre's_charge": 0.91, "centre's_neighbours": [{"atoms": "Si4–Si3", "group": "SiH₃(Si), which leaves", "length_ang": 4.448, "bond_order": 0, "charge": 0.39}, {"atoms": "Si4–Si1", "group": "SiH₂(Si)", "length_ang": 2.344, "bond_order": 0.97, "charge": 0.18}, {"atoms": "Si4–F5", "group": "F", "length_ang": 1.675, "bond_order": 0.53, "charge": -0.63, "hydrogen_bonds_accepted": 0}, {"atoms": "Si4–H15", "group": "H", "length_ang": 1.479, "bond_order": 0.92, "charge": -0.16}, {"atoms": "Si4–H16", "group": "H", "length_ang": 1.477, "bond_order": 0.92, "charge": -0.17}]}], "barrier": {"at_25_C_kJ_per_mol": {"ωB97M-V": 73.5, "PBE0-D3(BJ)": 73.3, "r²SCAN-D4": 68.1, "LC-ωPBE-D3(BJ)": 81.6, "CCSD(T)": 86.9, "ωB97M-V in C-PCM": 86.5}, "range_over_the_methods_kJ_per_mol": 18.8, "that_range_as_percent_of_ωB97M-V's_barrier": 26, "by_ωB97M-V_it_runs": "from the separate reactants to saddle 2", "its_parts_by_ωB97M-V_kJ_per_mol": {"energy_in_a_vacuum": 82.3, "the_continuum": -59.8, "zero_point_energy": 3.7, "thermal_enthalpy": 1.2, "minus_T_times_entropy": 46.0}, "the_same_rise_by_the_structures'_B3LYP-D4_kJ_per_mol": 92.6}, "rates": [{"celsius": 25, "barrier_by_ωB97M-V_kJ_per_mol": 73.5, "log10_of_the_rate_per_second_with_1_mol_per_L_of_etchant": {"ωB97M-V": -0.1, "PBE0-D3(BJ)": 0.0, "r²SCAN-D4": 0.9, "LC-ωPBE-D3(BJ)": -1.5, "CCSD(T)": -2.4, "ωB97M-V in C-PCM": -2.4}, "log10_of_the_dilute_rate_constant_from_the_separate_reactants_by_ωB97M-V_L_per_mol_s": -0.1}, {"celsius": 80, "barrier_by_ωB97M-V_kJ_per_mol": 82.7, "log10_of_the_rate_per_second_with_1_mol_per_L_of_etchant": {"ωB97M-V": 0.6, "PBE0-D3(BJ)": 0.7, "r²SCAN-D4": 1.4, "LC-ωPBE-D3(BJ)": -0.6, "CCSD(T)": -1.4, "ωB97M-V in C-PCM": -1.3}}], "another_path": {"mechanism": "associative: the centre takes a new group, and the bond breaks afterwards", "points": ["the reactants' complex", "saddle 1", "intermediate 1", {"point": "saddle 4", "what": "Between the two ends of its descents, Si4–O6 forms, Si4–Si3 breaks and H19 moves from O6 to Si3.", "unstable_mode_per_cm": "33i", "that_mode_mostly_changes": ["Si3–Si4"], "free_energy_at_25_C_kJ_per_mol": {"ωB97M-V": 82.0, "PBE0-D3(BJ)": 84.4, "r²SCAN-D4": 84.2, "LC-ωPBE-D3(BJ)": 97.2, "CCSD(T)": 96.6, "ωB97M-V in C-PCM": 101.9}, "energy_without_thermal_terms_by_ωB97M-V_kJ_per_mol": 32.0, "centre": "Si4", "centre's_charge": 0.77, "centre's_neighbours": [{"atoms": "Si4–Si3", "group": "SiH₂(Si), which leaves", "length_ang": 2.989, "bond_order": 0.39, "charge": -0.21}, {"atoms": "Si4–Si1", "group": "SiH₂(Si)", "length_ang": 2.359, "bond_order": 0.96, "charge": 0.16, "angle_from_the_leaving_atom": 74}, {"atoms": "Si4–F5", "group": "F", "length_ang": 1.702, "bond_order": 0.47, "charge": -0.65, "hydrogen_bonds_accepted": 0, "angle_from_the_leaving_atom": 175}, {"atoms": "Si4–H15", "group": "H", "length_ang": 1.481, "bond_order": 0.91, "charge": -0.17, "angle_from_the_leaving_atom": 86}, {"atoms": "Si4–H16", "group": "H", "length_ang": 1.485, "bond_order": 0.89, "charge": -0.2, "angle_from_the_leaving_atom": 81}]}, "the products' complex"], "barrier_at_25_C_kJ_per_mol": {"ωB97M-V": 82.0, "PBE0-D3(BJ)": 84.4, "r²SCAN-D4": 84.2, "LC-ωPBE-D3(BJ)": 97.2, "CCSD(T)": 96.6, "ωB97M-V in C-PCM": 101.9}}, "net_reaction": {"about": "That bond's reaction with the neutral reagent, between separate molecules in the continuum with no explicit water, each at 1 mol/L but for water, which is pure. Against eight measured equilibria, ωB97M-V's net reactions are 28 kJ/mol (109%) too favourable for the four in which HF replaces a borate's OH, and 6 (47%) off on average for the rest. Against the NBS tables (Wagman et al., J. Phys. Chem. Ref. Data 11, Suppl. 2, 1982), ωB97M-V in SMD hydrates a lone HF 14 kJ/mol (43%) too weakly, and a water 4 kJ/mol (16%) too strongly, which by itself makes the side with HF too high.", "smiles": "F + [SiH2]1[SiH2][SiH2][SiH2]1 >> F[SiH2][SiH2][SiH2][SiH3]", "free_energy_at_25_C_kJ_per_mol": {"ωB97M-V": -128.6, "PBE0-D3(BJ)": -109.4, "r²SCAN-D4": -124.6, "LC-ωPBE-D3(BJ)": -121.5, "CCSD(T)": -122.6, "ωB97M-V in C-PCM": -129.6}, "energy_without_thermal_terms_by_ωB97M-V_kJ_per_mol": -157.4}, "starts_in_the_search": 9554, "series": ["SiH₂ in a ring of SiH₂, in which what changes is the ring's size", "SiH₂–SiH₂ in the ring SiH₂(SiH₂)₃ with each etchant"], "structures_ang": {"the separate cluster": ["Si 0.739 1.471 -0.174", "Si 0.444 -0.444 -1.532", "Si -1.126 -1.212 0.062", "Si -0.057 0.184 1.644", "H -0.252 2.521 -0.538", "H 2.087 2.092 -0.084", "H 0.014 -0.269 -2.944", "H 1.668 -1.291 -1.502", "H -1.225 -2.670 0.334", "H -2.483 -0.688 -0.255", "H 1.068 -0.540 2.298", "H -0.877 0.846 2.693"], "the reactants' complex": ["Si 1.058 -0.009 -1.522", "Si -0.012 -2.125 -1.459", "Si 1.241 -2.703 0.469", "Si 2.339 -0.603 0.382", "F -2.966 0.675 -0.369", "O -2.142 2.936 -0.142", "O -0.789 -0.260 1.087", "O -0.197 2.368 1.604", "H 1.889 0.183 -2.746", "H 0.180 1.181 -1.388", "H 0.315 -2.974 -2.641", "H -1.491 -2.120 -1.309", "H 0.452 -2.974 1.700", "H 2.157 -3.860 0.260", "H 2.203 0.267 1.579", "H 3.796 -0.727 0.083", "H -2.635 1.641 -0.309", "H -1.366 2.835 0.482", "H -1.770 3.263 -0.977", "H -1.037 -0.837 1.825", "H -1.620 -0.100 0.595", "H -0.308 1.390 1.501", "H 0.703 2.554 1.296"], "saddle 1": ["Si -1.468 -0.417 0.536", "Si -0.698 -1.693 2.349", "Si -0.451 0.403 3.405", "Si -0.055 1.392 1.125", "F 0.290 1.908 -0.647", "O 2.128 -0.758 -1.009", "O -0.621 1.157 -2.945", "O 0.669 -0.940 -3.096", "H -2.875 -0.021 0.851", "H -1.477 -0.942 -0.860", "H 0.617 -2.311 2.007", "H -1.579 -2.778 2.870", "H -1.757 0.667 4.098", "H 0.566 0.407 4.510", "H -0.471 2.796 1.395", "H 1.397 1.056 1.246", "H 1.884 0.074 -0.564", "H 1.954 -1.453 -0.353", "H 1.274 -0.909 -2.260", "H -0.362 1.812 -3.613", "H -0.311 1.518 -2.066", "H 0.101 -0.016 -3.097", "H 1.245 -0.952 -3.881"], "intermediate 1": ["Si -1.703 -0.297 0.487", "Si -0.659 -1.705 2.050", "Si -0.165 0.302 3.190", "Si -0.288 1.540 0.990", "F -0.415 2.292 -0.704", "O 2.170 -0.870 -0.656", "O -0.422 1.148 -3.020", "O 0.733 -1.012 -2.757", "H -3.058 0.024 1.034", "H -1.910 -0.703 -0.935", "H 0.555 -2.337 1.452", "H -1.476 -2.803 2.643", "H -1.294 0.503 4.162", "H 1.055 0.207 4.061", "H -0.707 2.860 1.539", "H 1.180 1.333 0.769", "H 1.946 -0.051 -0.175", "H 1.942 -1.587 -0.040", "H 1.320 -0.964 -1.908", "H 0.047 1.734 -3.635", "H -0.417 1.612 -2.135", "H 0.242 -0.053 -2.895", "H 1.322 -1.170 -3.516"], "saddle 2": ["Si 2.077 -2.234 -0.161", "Si 3.442 -0.648 0.892", "Si 2.181 0.950 -0.301", "Si 0.192 -0.812 -0.210", "F -1.071 -2.099 -0.058", "O -1.137 2.472 -0.701", "O -3.463 -0.976 -0.064", "O -3.106 1.412 0.530", "H 1.881 -3.613 0.377", "H 2.557 -2.386 -1.568", "H 3.135 -0.625 2.353", "H 4.918 -0.809 0.750", "H 2.929 1.131 -1.596", "H 2.269 2.310 0.341", "H -0.224 -0.185 1.074", "H -0.457 -0.307 -1.449", "H -2.599 -1.463 -0.085", "H -0.315 1.946 -0.643", "H -0.910 3.335 -0.317", "H -3.837 -1.059 -0.957", "H -3.238 0.385 0.257", "H -2.936 1.451 1.488", "H -2.288 1.822 0.048"], "saddle 3": ["Si -0.924 1.201 -1.652", "Si -0.142 -0.854 -2.486", "Si 1.251 -1.846 -0.855", "Si -2.379 0.808 0.157", "F -1.823 1.610 1.497", "O 0.094 -1.704 2.141", "O 2.385 1.221 0.792", "O 0.567 0.627 2.591", "H -1.672 2.034 -2.638", "H 0.184 2.045 -1.121", "H -1.390 -1.646 -2.729", "H 0.398 -0.572 -3.856", "H 2.408 -0.862 -1.033", "H 1.829 -2.980 -1.682", "H -2.442 -0.615 0.573", "H -3.759 1.315 -0.046", "H -0.869 -1.841 2.100", "H 0.310 -0.523 2.388", "H 0.439 -1.854 1.170", "H 2.077 1.955 0.236", "H 2.431 0.458 0.181", "H -0.237 1.136 2.365", "H 1.264 0.889 1.906"], "the products' complex": ["Si 1.579 -1.418 1.108", "Si 2.025 0.393 -0.317", "Si 1.263 -0.146 -2.471", "Si -0.720 -1.875 1.115", "F -0.814 -3.312 0.260", "O -1.413 2.346 0.878", "O -2.344 1.297 -1.491", "O -0.641 0.225 2.380", "H 2.080 -1.160 2.484", "H 2.319 -2.598 0.573", "H 1.341 1.622 0.164", "H 3.487 0.677 -0.374", "H 2.110 -1.223 -3.052", "H 1.303 1.027 -3.385", "H -1.332 -2.271 2.402", "H -1.574 -1.008 0.278", "H -0.137 -0.644 -2.408", "H -1.719 1.999 0.004", "H -0.601 2.836 0.679", "H -1.939 1.689 -2.281", "H -2.072 0.366 -1.517", "H -0.945 1.005 1.843", "H -1.256 0.173 3.127"], "saddle 4": ["Si 2.478 0.953 -0.426", "Si 0.767 1.488 1.074", "Si 0.946 -0.714 1.922", "Si 1.984 -1.321 -0.815", "F 2.533 -1.532 -2.411", "O -2.079 -0.946 -0.956", "O -1.560 1.152 -2.270", "O -2.701 -0.379 1.423", "H 2.712 1.719 -1.689", "H 3.775 0.963 0.316", "H 0.989 2.753 1.842", "H -0.483 1.709 0.285", "H -0.357 -0.958 2.679", "H 1.859 -0.474 3.110", "H 2.783 -2.389 -0.170", "H 0.564 -1.697 -1.030", "H -2.352 1.618 -2.587", "H -1.892 -0.067 -1.483", "H -1.238 -1.444 -0.934", "H -2.336 -0.717 0.033", "H -1.115 1.781 -1.675", "H -1.910 -0.508 1.987", "H -3.368 -0.991 1.775"]}, "run_times": ["search by a learned potential (OrbMol-v2) plus a model of solvation, 4 runs (11 to 23 atoms): 14 to 1,282 s each on 16 vCPUs (AMD EPYC, Intel Xeon).", "convergence of saddles, with the descents to their ends, by B3LYP-D4 in C-PCM water, in PySCF, 4 runs (23 atoms): 468 to 794 s each on 8 vCPUs (AMD EPYC).", "relaxation of the lowest candidates by B3LYP-D4 in C-PCM water, in PySCF, 7 runs (23 atoms): 56 to 1,558 s each on 8 vCPUs (AMD EPYC, Intel Xeon).", "vibrations by B3LYP-D4 in C-PCM water, in PySCF, 9 runs (14 to 23 atoms): 155 to 583 s each on 16 vCPUs (AMD EPYC, Intel Xeon).", "relaxation of the lowest candidates by B3LYP-D4 in C-PCM water, in PySCF, 4 runs (2 to 14 atoms): 12 to 119 s each on 4 vCPUs (AMD EPYC).", "vibrations by B3LYP-D4 in C-PCM water, in PySCF, 3 runs (2 to 12 atoms): 7 to 185 s each on 4 vCPUs (AMD EPYC).", "search by a learned potential (OrbMol-v2) plus a model of solvation (2 atoms): 11 s on 4 vCPUs (AMD EPYC).", "def2-TZVPD single points in PySCF, in four functionals in SMD water, and in ωB97M-V also in C-PCM and a vacuum, 12 runs (2 to 23 atoms): 11 to 672 s each on 4 vCPUs (AMD EPYC, Intel Xeon)."]}